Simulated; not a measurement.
{"formula": "CaZnOS", "space_group": "Pca2_1", "property": "effective masses", "method": {"name": "r²SCAN without spin–orbit coupling or phonons, as the bare bands' conductivity masses, averaged over each edge's carriers at 300 K", "program": "The DFT code and BoltzTraP2 26.3.1", "known_error": "In our tests against HSE06 with spin–orbit coupling, r²SCAN's mean masses were 8% off for the electrons of 12 semiconductors and 13% off for the holes of nine, which were mostly too light."}, "notes": ["A carrier's mass is the harmonic mean over directions.", "The distance to the next band is the least at one k-point, among the states within 0.1 eV of the edge.", "The remaining notes are on the crystal's structure and ground state.", "The gap in r²SCAN is typically 20 to 30% too narrow, by our tests."], "structure": {"cell": {"a": 5.793, "b": 8.725, "c": 5.595}, "sites": [["Ca", "4a", 0.0007, 0.171, 0], ["Zn", "4a", 0.098, 0.5785, 0.0876], ["O", "4a", 0.0905, 0.5784, 0.4432], ["S", "4a", 0.007, 0.1616, 0.4994]], "relaxed_in": "r²SCAN", "starting_structure": "a calculated one from the Open Quantum Materials Database"}, "values": {"electron_mass_mₑ": 0.36, "electron_masses_by_direction_mₑ": {"along b": 0.29, "along c": 0.41, "along a": 0.42}, "electron_density_of_states_mass_mₑ": 0.36, "effective_density_of_conduction_states_at_300_K_per_cm3": 5.4e+18, "conduction_bottom_at": "Γ", "distance_to_the_next_conduction_band_eV": 0.29, "hole_mass_mₑ": 1.1, "hole_masses_by_direction_mₑ": {"along a": 0.6, "along b": 1.8, "along c": 1.8}, "hole_density_of_states_mass_mₑ": 1.2, "effective_density_of_valence_states_at_300_K_per_cm3": 3.1e+19, "valence_top_at": "Γ", "distance_to_the_next_valence_band_eV": 0.04}, "ground_state": {"method": "r²SCAN", "program": "dft", "energy_above_hull_meV_per_atom": 53, "magnetic_order": "none"}, "notes_on_the_results": {"notes": ["The remaining notes are on the crystal's structure and ground state.", "Another structure of this formula, one from the Materials Project in space group P6_3mc, lies 48 meV per atom below the crystal."]}, "run_times": {"this_property": ["r²SCAN single point with band energies, 6 runs (16 atoms, 36 k-points): from 8 s (bands at 45 k-points) to 34 s (bands at 320 k-points) on 16 vCPUs (Intel Xeon), summing to 2.4 min.", "BoltzTraP2, band interpolation and Boltzmann transport (16 atoms, 6 bands, 393 irreducible k-points): 11 s on 4 vCPUs (AMD EPYC).", "Together these used 39 vCPU-minutes."]}}